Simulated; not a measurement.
{"formula": "Ru2AlGe", "space_group": "Fm-3m", "property": "Mössbauer parameters", "of": {"nucleus": "99Ru"}, "method": {"name": "r²SCAN", "program": "dft", "known_error": "In our tests its isomer shifts missed 11 measured ones by 0.06 mm/s on average, of a range of 1.9."}, "notes": ["The parameters are for atoms at rest. Velocities are for the γ ray of 89.4 keV.", "The isomer shift is against Ru metal, from the density at the nucleus by a straight line that is fitted to the measured shifts of 11 sites. Four of those are complex ions, which we calculated in salts of our own choice."], "values": {"sites": {"Ru": {"isomer_shift_mm_per_s": -0.54, "quadrupole_coupling_mm_per_s": 0}}}, "structure": {"cell": {"a": 5.966}, "sites": [["Ru", "8c", 0.25, 0.25, 0.25], ["Al", "4a", 0, 0, 0], ["Ge", "4b", 0.5, 0.5, 0.5]], "relaxed_in": "r²SCAN", "starting_structure": "a calculated one from the Materials Project"}, "ground_state": {"method": "r²SCAN", "program": "dft", "energy_above_hull_meV_per_atom": 9, "magnetic_order": "none"}, "notes_on_the_results": {"notes": ["By Löwdin's projections, Ru's d orbitals hold 7.63 electrons. These counts move charge from anions to cations, so they compare only between sites with like neighbours, and to about 0.03 electron."]}, "run_times": {"this_property": ["r²SCAN single point with electric field gradients, 2 runs (4 atoms): 9 s (19×19×19 k-mesh) and 19 s (27×27×27 k-mesh) on 4 vCPUs (AMD EPYC).", "r²SCAN single point (4 atoms, 16×16×16 k-mesh): 8 s on 4 vCPUs (AMD EPYC).", "Together these used 2.4 vCPU-minutes."]}}